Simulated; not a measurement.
{"formula": "CaNiRhGa2", "space_group": "I-4m2", "property": "Bader charges", "method": {"name": "r²SCAN, with Bader's analysis of the density", "program": "our DFT code", "known_error": "In our tests on over 100 crystals, our DFT code's and VASP's mean charges of an element differed by 0.01 e in the median, and by about 0.3 e at most, in perchlorates, where our DFT code's match a calculation with all the electrons."}, "notes": ["A Bader charge is not an oxidation state: in a salt it's usually smaller, and in an alloy it also counts how the atoms share the space.", "Our own script averages the atoms' charges, and gives any maximum of the density on a bond between two like atoms of a non-metal or metalloid to those atoms.", "Electrons between the atoms, as in an electride, count as an atom's unless the density has a maximum there."], "values": {"mean_charges_e": {"Ca": 1.42, "Ni": -0.35, "Rh": -0.86, "Ga": -0.1}, "mean_basin_volumes_Å3": {"Ca": 13.6, "Ni": 15.8, "Rh": 21.2, "Ga": 17.9}}, "structure": {"cell": {"a": 4.072, "c": 10.433}, "sites": [["Ca", "2a", 0, 0, 0], ["Ni", "2c", 0, 0.5, 0.25], ["Rh", "2d", 0, 0.5, 0.75], ["Ga", "4e", 0, 0, 0.3735]], "relaxed_in": "r²SCAN", "starting_structure": "a calculated one from the Alexandria database"}, "ground_state": {"method": "r²SCAN", "program": "our DFT code", "energy_above_hull_meV_per_atom": 30, "magnetic_order": "none"}, "run_times": {"this_property": ["Our DFT code, r²SCAN single point with Bader charges (5 atoms, 972 k-points): 21 s on 4 vCPUs (AMD EPYC)."]}}